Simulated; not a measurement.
{"formula": "PbBiO2Cl", "space_group": "Cmcm", "property": "relaxed structure and ground state", "method": {"name": "r²SCAN", "program": "ABINIT 10.8.3", "in_general": "The crystal is relaxed with density functional theory in ABINIT, a plane-wave PAW code, using r²SCAN, a meta-GGA functional, with spin. DFT starts from a learned potential's guess (PET-MAD or PET-OMat) where that lies near the starting structure, and from the starting structure too where the guess goes far. A few collinear magnetic orders are tried wherever a moment survives, and the relaxation keeps the starting symmetry unless such an order lowers it. All this is at 0 K, for perfectly ordered crystals, without zero-point energy, spin–orbit coupling, a Hubbard U or long-range dispersion forces. ABINIT's PAW files are the JTH set, which was made with PBE.", "caveats": ["Spin–orbit coupling, which is left out, may narrow this gap. In our tests on 266 insulators with bismuth, pooled over methods from PBE and r²SCAN to hybrids and G₀W₀, it took 0.45 eV off the gap in the median, and up to 1.7.", "With this program's PAW files, the formation energies of some oxides, nitrides and fluorides lay 0.04 to 0.07 eV per atom from another program's in tests."]}, "values": {"volume_Å3_per_atom": 19.79, "density_g_per_cm3": 8.12, "formation_energy_eV_per_atom": -1.424, "band_gap_eV": 2.56, "least_direct_gap_eV": 2.57, "magnetic_order": "none"}, "structure": {"cell": {"a": 5.653, "b": 12.513, "c": 5.595}, "sites": [["Pb", "4c", 0, 0.1067, 0.25], ["Bi", "4c", 0, 0.4118, 0.25], ["O", "8e", 0.2636, 0, 0], ["Cl", "4c", 0, 0.7551, 0.25]], "relaxed_in": "r²SCAN", "starting_structure": "a measured one from the Crystallography Open Database", "before_relaxation": {"space_group": "Cmcm", "cell": {"a": 5.627, "b": 12.425, "c": 5.575}, "sites": [["Pb", "4c", 0, 0.115, 0.25], ["Bi", "4c", 0, 0.41, 0.25], ["O", "8e", 0.25, 0, 0], ["Cl", "4c", 0, 0.75, 0.25]]}}, "measured": ["Measured at an unlisted temperature: a = 5.627 Å, b = 12.425 Å and c = 5.575 Å (Arkiv for Mineralogi och Geologi 2, 565, 1960; COD 9012425). The relaxed volume is 1.5% larger. In the measured cell, the relaxed fractional coordinates put every atom within 0.11 Å of its measured place."], "notes_on_the_results": {"notes": ["Relaxed PbBiO₂Cl: space group Cmcm, 10 atoms in the primitive cell, 19.79 Å³ per atom, 8.12 g/cm³", "Neighbours: Pb has 4 O at 2.44 Å and 4 Cl (2 at 3.29 and 2 at 3.38 Å). Bi has 4 O at 2.23 Å [BiO₄, all to one side, with angles of 74, 78 and 121°]. O has 2 Bi at 2.23 Å and 2 Pb at 2.44 Å. Cl has 4 Pb (2 at 3.29 and 2 at 3.38 Å). The shortest Bi–Bi distance is 3.56 Å, Pb–Bi 3.73 Å and Pb–Pb 3.87 Å.", "Formation energy: −1.424 eV per atom, from fcc Pb (space group Fm-3m), rhombohedral Bi (space group R-3m), O₂ molecules and Cl₂ molecules.", "Magnetism: no moments survive from a start with parallel spins.", "Band gap (r²SCAN): 2.56 eV, indirect, from a point near k = (0.08, 0, 0.17) to Γ. At their nearest, the two edges' k-points lie 0.21 Å⁻¹ apart. The least direct gap is 2.57 eV, at Γ. Spin–orbit coupling, which is left out, may narrow this gap. In our tests on 266 insulators with bismuth, pooled over methods from PBE and r²SCAN to hybrids and G₀W₀, it took 0.45 eV off the gap in the median, and up to 1.7. Here k is in the reciprocal axes of the conventional cell."]}, "run_times": {"this_calculation": ["ABINIT, r²SCAN single point (10 atoms, 36 k-points, spin-polarised, light settings): 2.4 min on 16 vCPUs (Intel Xeon).", "The learned potential PET-OMat, finite-difference Hessian to precondition DFT's relaxation, 2 runs (10 atoms): 8 to 12 s each on 4 vCPUs (AMD EPYC).", "ABINIT, r²SCAN relaxation, 2 runs (10 atoms): 7.0 min (36 k-points, 4 steps) and 8.0 min (120 k-points, 3 steps) on 16 vCPUs (Intel Xeon).", "ABINIT, r²SCAN single point with band energies (10 atoms, 48 k-points, bands at 102 k-points): 4.3 min on 16 vCPUs (AMD EPYC).", "Together these used 5.8 vCPU-hours."]}}